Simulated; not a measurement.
{"material": "amorphous Sb₃₀Te₇₀", "family": "infrared chalcogenide glasses", "design": {"base": "Te", "second": "Sb", "second_percent": 30, "third": null, "third_percent": 0, "fourth": null, "fourth_percent": 0}, "nominal_atomic_percent": {"Sb": 30.0, "Te": 70.0}, "method": "One cell of this glass, which learned potentials quenched from the melt and DFT then relaxed. One cell's values scatter about the glass's. The melts were cooled under a load, which was chosen to bring six trial glasses near their measured densities. So fast a quench leaves more disorder than a real glass has, and the composition may really crystallise or unmix. VASP then calculated the cells in r²SCAN+rVV10 at one k-point, without spin. A cell counts as relaxed if no force is over 0.15 eV/Å. A learned potential proposes how the ions follow a strain or a field, and directions in which it slides are pinned. That can leave one cell's modulus a fifth too high. The moduli are Voigt's averages, an upper bound. Neighbours are counted within 0.4 Å of the sum of their covalent radii but not across four-membered rings, and their means are over the atoms. The mean bond length averages each kind of bond's median. The formation energy is from the elements' crystals and molecules, whose runs had their own cutoff and k-meshes, with no correction. The electrons' responses are plain r²SCAN's. The spectrum is of independent electrons on a finer mesh, with the empty bands raised by HSE06's shift. Tauc's line is fitted where α is 100,000 to 400,000 per cm. The index is at 1550 nm, from that spectrum alone. The index leaves out the defects' absorption, below the Tauc gap or under 0.25 eV in r²SCAN. A nearly gapless cell's index can be a fifth from the others'.", "check_against_measurements": {"summary": "Against measurements on chalcogenide films and glasses, this method's mean error, and its root-mean-square error in a change, were: density 3% low and 4% (32 cases, and 1 with no value); Young's modulus 14% low and 20% (32 cases); index 7% high and 11% (18 cases); dielectric constant κ 4% high and 24% (8 cases, and 2 with no value); Tauc gap 22% low and 29% (27 cases). Over amorphous materials of all sorts, they were 1% high and 2% for 50 bond lengths, and 1% high and 13% for 53 coordination numbers. Between like materials the Tauc gap did no better than predicting no change. There were too few cases to judge dielectric constant κ. No formation energy or thermal conductivity was compared.", "properties": {"density": {"bar": "met", "least_change_taken_as_resolved": "10%"}, "Young's modulus": {"bar": "missed, with an error in a change of 20%, against a bar of 13% and 44% for predicting no change", "least_change_taken_as_resolved": "22%"}, "refractive index": {"bar": "missed, with an error in a change of 11%, against a bar of 3.5% and 22% for predicting no change", "least_change_taken_as_resolved": "13%"}, "mean bond length": {"bar": "missed, with an error in a change of 2.7% among films, against a bar of 2% and 22% for predicting no change", "least_change_taken_as_resolved": "4%"}, "mean coordination number": {"bar": "missed, with an error in a change of 13% (15% among films), against a bar of 10% and 69% for predicting no change", "least_change_taken_as_resolved": "17%"}}, "failed": {"Tauc gap, between like materials": "an error in a change of 29%, against a bar of 9% and 24% for predicting no change"}}, "atoms_in_the_cell": {"Sb": 30, "Te": 70}, "density_g_per_cm3": 5.903, "youngs_modulus_gpa": 20.847, "mean_coordination": 2.56, "mean_bond_length_angstrom": 2.892, "formation_energy_ev_per_atom": 0.026, "bulk_modulus_gpa": 19.478, "shear_modulus_gpa": 7.887, "failures": [], "structure_from_the_learned_potential": {"cubic_cell_side_angstrom": 15.005, "positions_angstrom": {"Sb": [[8.905, 14.2, 3.868], [14.287, 2.967, 0.109], [3.471, 4.945, 14.95], [10.052, 8.392, 12.374], [9.598, 8.267, 7.658], [11.062, 1.694, 6.707], [10.353, 9.842, 4.213], [3.012, 6.758, 11.397], [12.693, 5.349, 7.708], [5.843, 5.47, 6.169], [10.472, 3.941, 11.101], [14.364, 8.813, 11.929], [13.711, 13.738, 1.145], [3.938, 14.403, 5.21], [4.605, 0.688, 14.414], [3.265, 10.332, 1.219], [8.268, 13.077, 11.078], [4.922, 3.77, 9.754], [12.386, 11.374, 9.077], [0.852, 14.694, 10.007], [2.443, 8.936, 4.882], [3.916, 13.212, 11.217], [13.934, 9.348, 2.214], [7.385, 0.926, 7.987], [0.739, 2.019, 6.841], [9.506, 5.39, 0.09], [11.402, 15.004, 12.985], [1.391, 10.193, 9.043], [6.046, 10.954, 4.682], [10.706, 1.877, 1.896]], "Te": [[9.781, 14.341, 9.042], [8.612, 5.924, 12.011], [8.169, 9.955, 10.237], [8.482, 11.476, 2.794], [13.646, 5.266, 1.725], [14.689, 11.512, 10.984], [6.547, 0.188, 1.95], [11.622, 14.412, 5.103], [3.719, 11.17, 6.661], [4.868, 8.577, 3.369], [5.121, 2.757, 7.044], [11.083, 12.264, 11.927], [4.629, 12.737, 2.936], [7.715, 8.026, 5.531], [5.912, 4.462, 2.135], [12.684, 11.354, 3.758], [1.331, 11.029, 3.247], [2.216, 14.995, 0.794], [11.055, 4.838, 2.612], [2.035, 3.832, 5.097], [11.143, 8.38, 1.448], [4.681, 8.83, 7.967], [1.95, 2.832, 1.465], [8.674, 2.176, 5.261], [7.827, 0.5, 12.742], [5.171, 3.703, 13.088], [11.148, 10.573, 14.568], [5.474, 9.551, 13.838], [14.411, 7.401, 4.514], [10.042, 4.623, 8.38], [1.274, 0.144, 4.415], [2.843, 0.565, 8.231], [1.019, 4.066, 8.981], [7.393, 6.931, 1.434], [9.995, 10.971, 6.914], [6.371, 6.096, 8.876], [12.99, 3.448, 5.587], [12.117, 1.069, 10.208], [10.875, 13.94, 0.843], [7.432, 2.571, 10.452], [14.32, 10.233, 7.123], [11.631, 7.217, 5.82], [3.472, 0.933, 11.76], [5.062, 1.667, 3.808], [7.856, 3.044, 0.712], [1.734, 6.702, 2.967], [7.157, 13.613, 5.995], [12.954, 5.225, 11.551], [0.354, 12.924, 6.118], [5.428, 9.705, 10.535], [11.239, 2.844, 14.282], [8.092, 9.273, 14.794], [5.357, 6.634, 13.28], [1.934, 12.222, 14.397], [7.938, 13.232, 14.55], [1.723, 8.054, 0.402], [5.108, 12.88, 13.946], [13.772, 14.299, 7.998], [13.539, 1.506, 2.433], [14.197, 14.888, 13.592], [11.971, 8.627, 10.051], [2.407, 9.312, 12.522], [14.76, 2.196, 10.893], [8.51, 5.093, 5.171], [1.307, 5.198, 12.987], [0.532, 7.519, 9.592], [5.92, 13.52, 9.227], [12.198, 6.844, 13.766], [2.471, 5.84, 6.963], [13.957, 11.047, 14.65]]}}, "structure_relaxed_by_dft": {"cubic_cell_side_angstrom": 15.241, "positions_angstrom": {"Sb": [[9.057, 14.726, 4.034], [14.911, 3.071, 0.224], [3.661, 5.167, 14.784], [10.14, 8.43, 12.518], [10.076, 8.482, 7.861], [11.259, 1.731, 6.832], [10.581, 10.129, 4.223], [3.098, 7.055, 11.428], [12.996, 5.508, 7.596], [5.143, 5.64, 6.428], [10.679, 4.001, 11.095], [14.79, 9.098, 12.349], [13.705, 14.008, 0.967], [4.029, 14.716, 5.37], [4.135, 0.626, 14.871], [3.469, 10.198, 1.499], [8.363, 13.376, 11.028], [4.939, 3.666, 10.13], [12.672, 11.478, 9.263], [0.923, 14.884, 10.006], [2.43, 9.476, 5.368], [3.848, 13.454, 11.492], [14.211, 9.481, 2.257], [7.353, 0.941, 8.006], [0.631, 2.103, 6.892], [10.06, 5.167, 15.198], [11.529, 15.128, 12.998], [1.377, 10.382, 9.123], [6.466, 11.385, 4.452], [11.028, 1.932, 1.825]], "Te": [[9.825, 14.808, 8.959], [8.819, 5.939, 11.947], [8.323, 10.177, 10.384], [8.847, 11.866, 2.716], [14.245, 5.322, 1.959], [15.003, 11.681, 11.187], [6.416, 0.263, 1.86], [11.748, 14.702, 5.101], [4.1, 11.489, 6.778], [4.53, 8.435, 3.801], [5.022, 2.867, 7.031], [11.211, 12.43, 12.045], [4.776, 13.16, 2.917], [7.85, 8.487, 6.058], [6.169, 4.808, 1.917], [12.99, 11.536, 3.809], [1.477, 11.227, 3.307], [1.99, 14.623, 0.932], [11.194, 4.793, 2.565], [1.905, 4.0, 5.163], [11.438, 8.569, 1.524], [4.715, 9.137, 8.349], [2.353, 2.734, 1.284], [8.761, 2.154, 5.561], [7.951, 0.448, 12.826], [5.515, 3.769, 13.017], [11.281, 10.605, 14.615], [5.856, 9.493, 14.429], [14.844, 7.612, 4.504], [10.38, 4.725, 8.357], [1.364, 0.121, 4.512], [2.838, 0.769, 8.283], [0.832, 4.094, 9.096], [7.795, 6.918, 2.559], [10.395, 11.174, 7.077], [6.029, 6.149, 9.072], [13.143, 3.513, 5.564], [12.39, 1.084, 10.277], [10.932, 14.245, 0.645], [7.578, 2.607, 10.316], [14.516, 10.394, 7.249], [11.838, 7.419, 5.796], [3.104, 0.841, 12.091], [5.386, 1.736, 4.254], [7.685, 2.763, 0.703], [1.587, 6.447, 2.767], [7.447, 13.533, 6.072], [13.112, 5.28, 11.87], [0.397, 13.169, 6.152], [5.607, 9.982, 10.821], [11.598, 2.891, 14.442], [8.311, 8.601, 0.148], [5.594, 6.833, 13.365], [1.914, 12.131, 14.824], [7.812, 13.301, 14.317], [1.839, 8.068, 0.429], [5.029, 13.004, 14.161], [13.963, 14.514, 8.024], [13.844, 1.492, 2.372], [14.312, 15.132, 13.683], [12.276, 8.724, 10.376], [2.526, 9.484, 12.83], [14.977, 2.099, 10.978], [8.04, 5.792, 5.489], [1.493, 5.292, 12.943], [0.531, 7.747, 9.907], [5.823, 13.793, 9.482], [12.226, 6.851, 14.116], [2.044, 6.022, 7.091], [14.037, 11.178, 14.777]]}}, "run_times": ["melt and quench on a learned NEP in LAMMPS, and an anneal on PET-MAD-S 1.6, 6 runs (100 atoms): 824 to 1,318 s each on 4 vCPUs (AMD EPYC).", "r²SCAN+rVV10 relaxation in VASP, 6 runs (100 atoms): 914 to 2,925 s each on 16 vCPUs (AMD EPYC, Intel Xeon).", "r²SCAN response to a field in VASP, with no result, 3 runs: 72 to 113 s each on 16 vCPUs (AMD EPYC, Intel Xeon).", "r²SCAN+rVV10 elastic constants in VASP, 6 runs (100 atoms): 934 to 2,291 s each on 16 vCPUs (AMD EPYC).", "HSE06 levels in VASP, 4 runs (100 atoms): 179 to 279 s each on 16 vCPUs (AMD EPYC).", "r²SCAN optical spectrum in VASP, 4 runs (100 atoms): 511 to 760 s each on 16 vCPUs (AMD EPYC, Intel Xeon).", "r²SCAN response to a field in VASP (100 atoms): 11,767 s on 16 vCPUs (AMD EPYC)."]}